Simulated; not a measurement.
{"formula": "Na2SnF6", "space_group": "P4_2/mnm", "property": "relaxed structure and formation energy", "method": {"name": "r²SCAN", "program": "dft", "known_error": "On oxides and halides in our tests, it missed measured formation enthalpies by 0.07 eV per atom and volumes by 1% on average. Its competing phases and elements may have used one too. Put on one zero, their energies agreed within 0.13 meV per atom in nine of ten, but about one magnetic run in fifty ended in another state."}, "notes": ["A learned potential took the relaxation's first steps, and DFT finished it. No distortion of lower symmetry was looked for, except any that an order of spins or orbitals brings, so the crystal may be unstable against one.", "The values with spin–orbit coupling rest on a further run, with no atom moved. All the others leave it out.", "The hull is built from a list of measured and predicted phases of these elements, in the same method. Most of those were relaxed by a learned potential and then loosely by DFT, which in a few left the potential's cell as it was.", "A label such as F1 counts that element's sites, in the structure's order.", "The formation energy is relative to bcc Na, grey Sn and F₂ molecules.", "The gap of a halide in r²SCAN is typically 25 to 35% too narrow, by our tests."], "structure": {"cell": {"a": 5.043, "c": 10.069}, "sites": [["Na", "4e", 0, 0, 0.3363], ["Sn", "2a", 0, 0, 0], ["F", "4f", 0.2772, 0.2772, 0], ["F", "8j", 0.3135, 0.3135, 0.3549]], "relaxed_in": "r²SCAN", "before_relaxation": {"source": "a calculated one from the Materials Project", "space_group": "P4_2/mnm", "cell": {"a": 5.023, "c": 10.031}, "sites": [["Na", "4e", 0, 0, 0.3362], ["Sn", "2a", 0, 0, 0], ["F", "4f", 0.2792, 0.2792, 0], ["F", "8j", 0.3123, 0.3123, 0.3537]]}}, "values": {"formation_energy_eV_per_atom": -2.939, "energy_above_hull_meV_per_atom": 0, "cohesive_energy_eV_per_atom": 4.13, "band_gap_eV": 6.2, "gap_is_direct": true, "least_direct_gap_eV": 6.2, "density_g_per_cm3": 3.61, "volume_Å3_per_atom": 14.23, "magnetic_order": "none", "formation_energy_with_spin_orbit_eV_per_atom": -2.936, "band_gap_with_spin_orbit_eV": 6.21, "least_direct_gap_with_spin_orbit_eV": 6.21, "dimensions_of_bonding": 3, "is_polar": false, "nearest_neighbours_Å": {"Sn–F": 1.98, "Na–F": 2.24}, "neighbours": {"Na": "6 F (2 at 2.24, 2 at 2.29 and 2 at 2.34 Å) [NaF₆ octahedron, angles 69 to 101°]", "Sn": "6 F at 1.98 Å [SnF₆ octahedron, angles 85 to 95°]", "F1": "1 Sn at 1.98 Å and 2 Na at 2.29 Å", "F2": "1 Sn at 1.98 Å and 2 Na at 2.24 and 2.34 Å"}, "shortest_distances_of_other_pairs_Å": {"Na–Na": 3.3, "Na–Sn": 3.39}, "lowest_mixture_of_other_formulas": [{"formula": "Na3SnF7", "space_group": "Cm", "share_of_atoms": 0.611, "formation_energy_eV_per_atom": -2.911, "structure_is_from": "Alexandria"}, {"formula": "NaSnF5", "space_group": "C2/c", "share_of_atoms": 0.389, "formation_energy_eV_per_atom": -2.826, "structure_is_from": "Alexandria"}], "energy_above_that_mixture_meV_per_atom": -61}, "measured": ["Measured on Na2SnF6 (tetragonal): density 3.64 g/cm³."], "notes_on_the_results": {"notes": ["Through its 6 F, Na shares edges with 1 Na and 1 Sn, and corners with 4 Na (Na–F–Na 120°) and 4 Sn. Through its 6 F, Sn shares edges with 2 Na, and corners with 8 Na.", "Another structure of this formula, one built by analogy with a form of Li₂SnF₆, in space group P-31m, lies 6 meV per atom above the crystal.", "The relaxed crystal is itself among the listed phases, one from the Materials Project, and the Materials Project or the COD lists a sample in its space group.", "No moments survive from a start with parallel spins.", "The band gap is direct, at Γ."]}, "run_times": {"relaxation_and_ground_state": ["r²SCAN single point, 3 runs (18 atoms): from 4 s (32 k-points) to 21 s (144 k-points) on 4 vCPUs, summing to 38 s.", "r²SCAN relaxation (18 atoms, 75 k-points, 5 steps): 18 s on 4 vCPUs (AMD EPYC).", "r²SCAN single point with band energies, 2 runs (18 atoms, 75 k-points): 5 s (bands at 3 k-points) and 16 s (bands at 43 k-points) on 4 vCPUs.", "r²SCAN+SOC single point with band energies (18 atoms, 32 k-points, bands at 9 k-points): 21 s on 4 vCPUs (Intel Xeon 6975P-C).", "Together these used 6.5 vCPU-minutes."]}}